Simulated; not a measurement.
{"formula": "Ir2Te2BrCl", "space_group": "Pmm2", "property": "plasma frequency and Fermi velocity", "method": {"name": "r²SCAN+rVV10", "program": "The DFT code and BoltzTraP2 26.3.1", "known_error": "In our tests on 28 metals, its plasma frequencies missed the measured ones by 13% in the median and were mostly too high, most of all in the magnets Fe and FeSn, at 1.7 and 2.6 times the measured."}, "notes": ["BoltzTraP2 interpolated the bands from 11466 irreducible k-points. The sums over the Fermi surface are at 300 K, without spin–orbit coupling. The plasma frequency is Drude's, unscreened. All electrons are taken to have one mean free path λ, which isn't calculated. Correlations that make electrons heavier are left out."], "caution": "Some of these results are doubtful; see the notes after them.", "structure": {"cell": {"a": 3.806, "b": 5.224, "c": 7.376}, "sites": [["Ir", "1a", 0, 0, 0], ["Ir", "1d", 0.5, 0.5, 0.3098], ["Te", "1b", 0, 0.5, 0.0734], ["Te", "1c", 0.5, 0, 0.2351], ["Br", "1b", 0, 0.5, 0.5468], ["Cl", "1c", 0.5, 0, 0.7808]], "relaxed_in": "r²SCAN+rVV10", "starting_structure": "a calculated one, made by putting other elements into a structure from the Materials Project or the Crystallography Open Database and relaxing it with the learned potential PET-OMat"}, "values": {"plasma_frequency_eV": 1.02, "rms_fermi_velocity_1e5_m_per_s": 4.82, "resistivity_times_mean_free_path_1e-16_ohm_m2": 265, "lowest_plasma_frequency_eV": 0.21, "highest_plasma_frequency_eV": 1.73, "resistivity_times_mean_free_path_along_best_axis_1e-16_ohm_m2": 96.5, "resistivity_times_mean_free_path_along_worst_axis_1e-16_ohm_m2": null}, "ground_state": {"method": "r²SCAN+rVV10", "program": "dft", "energy_above_hull_meV_per_atom": 77, "magnetic_order": "none"}, "notes_on_the_results": {"notes": ["The plasma frequency is 1.73 eV along b, 0.27 along a and 0.21 along c, with a root mean square of 1.02. On their own k-mesh, these sums have 0.042 states per eV and atom at the Fermi level.", "The resistivity times λ is 96.5 × 10⁻¹⁶ Ω m² along b, 1500 along a and 3300 along c, with a harmonic mean of 265. A product of over 999 isn't given as a value, since it is only rough, and the k-mesh's noise can make it far too low.", "These figures aren't quite converged: between the two densest k-meshes that were used, the lowest, the middle and the highest plasma frequency differ by 0.01, 0.01 and 0.06 eV, and their root mean square by 3%.", "Its free electrons move almost only along one direction. Such a metal often opens a gap by a Peierls distortion, which needs a larger cell or less symmetry than the relaxation allows.", "In this method it has few carriers, whose number rests on a slight overlap of the bands, so these figures are only rough.", "The remaining notes are on the crystal's structure and ground state.", "The crystal's relaxation moved far from the starting structure.", "The ground state's bands, in r²SCAN+rVV10, touch or overlap only slightly, and that functional can close a real gap."]}, "run_times": {"this_property": ["r²SCAN+rVV10 single point with band energies (6 atoms, 320 k-points, bands at 96 k-points): 24 s on 4 vCPUs (Intel Xeon).", "r²SCAN+rVV10 single point with band energies, 17 runs (6 atoms, 320 k-points): from 10 s (bands at 244 k-points) to 64 s (bands at 1,911 k-points) on 16 vCPUs, summing to 9.3 min.", "BoltzTraP2, band interpolation and Boltzmann transport, 4 runs (6 atoms, 4 bands): from 3 s (96 irreducible k-points) to 12 s (1,596 irreducible k-points) on 4 vCPUs (Intel Xeon), summing to 21 s.", "BoltzTraP2, band interpolation and Boltzmann transport, 2 runs (6 atoms, 4 bands): 52 s (4,284 irreducible k-points) and 8.1 min (11,466 irreducible k-points) on 32 vCPUs (AMD EPYC).", "Together these used 7.3 vCPU-hours."]}}